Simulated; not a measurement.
{"fragment": "CH3", "formula": "CH3", "covered_by": "Ta*, 25 in the cell, or 17.9 a nm²", "face": "Al₃Ta(110)", "about": "Part of a network of reactions for the thermal atomic layer deposition of Al3Ta on itself. The slab was cut from the crystal at rev-vdW-DF2's lattice (a = 3.846, c = 8.550 Å), and is 8.1 Å thick, with its lowest 57% of atoms held and Al outermost. In rev-vdW-DF2 it had the lowest surface energy of 23 endings of 9 low-index faces that aren't polar, each in its smallest cell, at chemical potentials midway between those of the film's equilibria with its two neighbouring solids. In rev-vdW-DF2's tests of this slab with Cl, CO and an adatom, a finer k-mesh than the energies' moved an energy of adsorption by up to 0.01 eV (0.7%), a wider cell (where the site was the same) by 0.01 eV (0.6%), and more held layers by 0.04 eV (2.3%), where the percentages are of those energies' mean size.", "method": "Plane-wave PAW DFT in our DFT code. rev-vdW-DF2 made the structures and vibrations, from starts that learned potentials proposed, and r²SCAN+rVV10, optB88-vdW and RPBE are single points on those structures. optB88-vdW is close kin to rev-vdW-DF2, so their agreement shows little. RPBE has no dispersion, so it binds large fragments too weakly, to the slab and to each other. A star marks what is adsorbed. Energies are electronic, with no zero-point energy unless they say so. PET-MAD ran with D3 dispersion. The slab is Al66Ta18, with its lowest 48 atoms held, in a cell of 1.40 nm² by 27.5 Å, with a dipole correction. Its k-mesh is 2×2 shifted for structures and 3×3 for energies, which are extrapolated from a Gaussian smearing of 0.2 eV. Each energy had a search for lower electronic states. rev-vdW-DF2's also tested for a magnet, and the other methods have spin only where it found one. In a bond or a structure the slab's atoms are marked (s) and the layer's (l), and z is from the slab's highest atom under the layer alone. Atoms count as bonded within 1.22 times the sum of their covalent radii plus 0.1 Å, and hollows of different stacking aren't told apart. Wavenumbers are with the slab held still, so by the reduced mass the stretch of a bond to one of its atoms is too low, by up to about half where that atom is much the lighter. The layer is held still too, so the stretch of a heavy atom's bond to one of its light atoms can be several times too low. The layer serves as the surface. Its atoms stay near their places in the lowest arrangement found in which all touch the slab, and none of the slab's moves by over about 1.8 Å. Each energy is taken against that layer alone. Whatever the equation names is added to the whole layer. Whether such a layer would form, or last at a process's temperature, isn't tested here.", "the_layer_alone_in_rev-vdW-DF2": {"copies_by_their_bonds": {"Ta to 1 Al": 11, "Ta to 4 Al and 1 Ta": 6, "Ta to 5 Al": 6, "Ta to 2 Al": 2}, "contacts_of_bonding_length_between_copies": {"Ta–Ta": 77}, "it_rebuilds_the_face": "It moves atoms of the slab by up to about 1.1 Å."}, "known_errors": ["Against 9 binding energies of H, O and small molecules on Ru, Rh and Ir, derived from measurements, the mean absolute error was 0.33 eV (29% of the mean size) in rev-vdW-DF2, 0.49 (43%) in r²SCAN+rVV10, 0.33 (29%) in optB88-vdW and 0.29 (25%) in RPBE. In rev-vdW-DF2, all of them were too strong. RPBE's error is mostly that of NH₃ and two alkanes, which it binds too weakly or not at all. In rev-vdW-DF2, 7 differences between them of over 0.2 eV (0.61 on average) were 25% off, and 100% had the right sign. So rev-vdW-DF2 missed our pass mark (0.2 eV and 25%, with differences under 50% off and 85% right in sign). Trends between faces are barely tested. No measured case had a halogen, a precursor or a large ligand, or was on Mo or a compound.", "That check is of clean faces. Among spectators only two values were checked, water's binding among O on Ru and CO's barrier to burning among O on Rh (with 0.44 of a layer, against the measured 0.5), and the mean absolute error was 0.18 eV (20% of the mean size) in rev-vdW-DF2, 0.33 (37%) in r²SCAN+rVV10, 0.18 (21%) in optB88-vdW and 0.27 (30%) in RPBE. These are too few for a pass.", "A lower arrangement may exist. A fragment that is no step's reactant has seldom had such a start.", "Of 161 random states and tops on covered faces, a search twice as long from another seed found one lower by over 0.1 eV for 29 (18%), by 1.12 eV at most, and only a higher one for 25. It found one for 1 of the 2 that had none.", "In 14 random cases with no spin in the narrower cells, VASP's r²SCAN+rVV10 gave the saddles' heights over their two ends within 0.008 eV of this program's on average (1.0% of their mean size), and 0.04 eV at worst."], "search": "The learned potential PET-MAD relaxed 32 starts, and then 16 changes to the lowest. Another learned potential relaxed the lowest again, with more starts. DFT relaxed 5 of the proposed structures.", "reaction": "CH3(g) → CH3*", "its_energy_eV": {"covered": {"rev-vdW-DF2": -3.11, "r²SCAN+rVV10": -3.21, "optB88-vdW": -3.06, "RPBE": -2.67, "range": "0.54 eV, 18% of their mean size (0.15 eV without RPBE)", "signs": "agree"}, "clean": {"rev-vdW-DF2": -2.13, "r²SCAN+rVV10": -1.94, "optB88-vdW": -2.14, "RPBE": -1.8}}, "rise_from_the_clean_face_eV": {"rev-vdW-DF2": -0.98, "r²SCAN+rVV10": -1.27, "optB88-vdW": -0.92, "RPBE": -0.88, "range": "0.39 eV, 39% of their mean size (0.35 eV without RPBE)", "signs": "agree"}, "in_rev-vdW-DF2": {"bonded": "C to 2 Ta", "bonded_on_the_clean_face": "C to 1 Al", "bonds_to_the_slab_Å": {"C1–Ta(l)": [2.31, 2.42]}, "own_bonds_Å": {"C1–H2": 1.11, "C1–H3": 1.1, "C1–H4": 1.13}, "bader_charge_e": -0.57, "bader_charges_e": {"C1": -0.56, "H2": 0.01, "H3": 0.01, "H4": -0.04}, "work_function_eV": {"the_layer_alone": 4.11, "with_it": 4.03}, "wavenumbers_cm-1": "120 139 208 403 478 562 1197 1317 1382 2718 2911 2969", "structure_Å": "C1 0.00 0.00 3.89; H2 0.52 -0.82 4.42; H3 0.28 0.96 4.36; H4 -1.07 -0.14 4.20; Ta(l) 1.21 -0.04 1.92; Ta(l) -1.42 -0.16 1.94"}, "run_times": ["a search for a fragment's layers with the learned potential PET-MAD (114 atoms): 4,065 s on 16 vCPUs (AMD EPYC).", "anneals by molecular dynamics, and relaxations with a learned potential, and not DFT (109 atoms): 120 s on one shared H100.", "relaxations with a learned potential, and not DFT, 2 runs (109 to 113 atoms): 1 to 8 s each on one shared H100.", "rev-vdW-DF2 relaxation of a slab in our DFT code, 6 runs (109 to 113 atoms): 299 to 1,255 s each on 16 vCPUs (AMD EPYC, Intel Xeon).", "rev-vdW-DF2 single point on a slab in our DFT code, with a search for lower electronic states, 4 runs (109 to 113 atoms): 120 to 1,403 s each on 16 vCPUs (AMD EPYC, Intel Xeon).", "a search for a fragment's poses with the learned potential PET-MAD (113 atoms): 169 s on 16 vCPUs (AMD EPYC).", "r²SCAN+rVV10 single point on a slab in our DFT code, with a search for lower electronic states, 2 runs (109 to 113 atoms): 425 to 448 s each on 16 vCPUs (AMD EPYC, Intel Xeon).", "optB88-vdW single point on a slab in our DFT code, with a search for lower electronic states, 2 runs (109 to 113 atoms): 181 to 207 s each on 16 vCPUs (AMD EPYC, Intel Xeon).", "RPBE single point on a slab in our DFT code, with a search for lower electronic states, 2 runs (109 to 113 atoms): 91 to 157 s each on 16 vCPUs (AMD EPYC, Intel Xeon).", "rev-vdW-DF2 force constants of an adsorbate by finite differences in our DFT code (113 atoms): 617 s on 16 vCPUs (AMD EPYC)."]}